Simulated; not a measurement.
{"formula": "Ta5Fe4Ru", "space_group": "P4/mmm", "property": "plasma frequency and Fermi velocity", "method": {"name": "r²SCAN", "program": "The DFT code and BoltzTraP2 26.3.1", "known_error": "In our tests on 28 metals, its plasma frequencies missed the measured ones by 13% in the median and were mostly too high, most of all in the magnets Fe and FeSn, at 1.7 and 2.6 times the measured."}, "notes": ["BoltzTraP2 interpolated the bands from 6045 irreducible k-points. The sums over the Fermi surface are at 300 K, without spin–orbit coupling. The plasma frequency is Drude's, unscreened. All electrons are taken to have one mean free path λ, which isn't calculated. Correlations that make electrons heavier are left out.", "These are the figures of the magnetic order that is given, and can change much with that order.", "The remaining notes are on the crystal's structure and ground state.", "r²SCAN puts the magnetic metals Cr, Fe and Co too low in energy beside many of their compounds, so one that has been made can seem unstable, most of all where that element is among its competing phases.", "r²SCAN can give a metal moments that are too large, or that the real one lacks, and can choose the wrong order."], "structure": {"cell": {"a": 3.079, "c": 15.477}, "sites": [["Ta", "1a", 0, 0, 0], ["Ta", "2g", 0, 0, 0.1967], ["Ta", "2g", 0, 0, 0.3934], ["Fe", "2h", 0.5, 0.5, 0.0983], ["Fe", "2h", 0.5, 0.5, 0.2983], ["Ru", "1d", 0.5, 0.5, 0.5]], "relaxed_in": "r²SCAN", "starting_structure": "a calculated one from the Alexandria database"}, "values": {"plasma_frequency_eV": 4.23, "rms_fermi_velocity_1e5_m_per_s": 4.18, "resistivity_times_mean_free_path_1e-16_ohm_m2": 12.2, "lowest_plasma_frequency_eV": 3.27, "highest_plasma_frequency_eV": 4.64, "resistivity_times_mean_free_path_along_best_axis_1e-16_ohm_m2": 10.2, "resistivity_times_mean_free_path_along_worst_axis_1e-16_ohm_m2": 20.0, "spin_polarisation_of_current_percent": 54}, "ground_state": {"method": "r²SCAN", "program": "dft", "energy_above_hull_meV_per_atom": 41, "magnetic_order": "ferromagnetic"}, "notes_on_the_results": {"notes": ["The plasma frequency is 4.64 eV in the ab plane and 3.27 along c, with a root mean square of 4.23.", "The resistivity times λ is 10.2 × 10⁻¹⁶ Ω m² in the ab plane and 20.0 along c, with a harmonic mean of 12.2.", "The mean plasma frequency is 3.71 eV for the majority spin and 2.04 eV for the minority spin, which add in squares. In these sums the two spins have 0.46 and 0.11 states per eV and atom, with root-mean-square velocities of 4.09 and 4.55 × 10⁵ m/s. With one relaxation time, the current's spin polarisation is 54%, in favour of the majority spin."]}, "run_times": {"this_property": ["r²SCAN single point with band energies, 27 runs (10 atoms, 576 k-points, spin-polarised): from 16 s (bands at 63 k-points) to 38 s (bands at 320 k-points) on 16 vCPUs (AMD EPYC), summing to 13 min.", "BoltzTraP2, band interpolation and Boltzmann transport, 5 runs (10 atoms): from 6 s (16 bands, 63 irreducible k-points) to 43 s (17 bands, 2,277 irreducible k-points) on 4 vCPUs (AMD EPYC), summing to 77 s.", "BoltzTraP2, band interpolation and Boltzmann transport (10 atoms, 17 bands, 6,045 irreducible k-points): 3.0 min on 32 vCPUs (AMD EPYC).", "Together these used 5.2 vCPU-hours."]}}